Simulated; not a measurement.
{"formula": "YScRuRh", "space_group": "F-43m", "property": "plasma frequency and Fermi velocity", "method": {"name": "r²SCAN", "program": "The DFT code and BoltzTraP2 26.3.1", "known_error": "In our tests on 28 metals, its plasma frequencies missed the measured ones by 13% in the median and were mostly too high, most of all in the magnets Fe and FeSn, at 1.7 and 2.6 times the measured."}, "notes": ["BoltzTraP2 interpolated the bands from 104 irreducible k-points. The sums over the Fermi surface are at 300 K, without spin–orbit coupling. The plasma frequency is Drude's, unscreened. All electrons are taken to have one mean free path λ, which isn't calculated. Correlations that make electrons heavier are left out."], "structure": {"cell": {"a": 6.603}, "sites": [["Y", "4a", 0, 0, 0], ["Sc", "4b", 0.5, 0.5, 0.5], ["Ru", "4c", 0.25, 0.25, 0.25], ["Rh", "4d", 0.75, 0.75, 0.75]], "relaxed_in": "r²SCAN", "starting_structure": "a calculated one from the Alexandria database"}, "values": {"plasma_frequency_eV": 5.9, "rms_fermi_velocity_1e5_m_per_s": 7.32, "resistivity_times_mean_free_path_1e-16_ohm_m2": 10.6}, "ground_state": {"method": "r²SCAN", "program": "dft", "energy_above_hull_meV_per_atom": 40, "magnetic_order": "none"}, "notes_on_the_results": {"notes": ["On their own k-mesh, these sums have 0.45 states per eV and atom at the Fermi level."]}, "run_times": {"this_property": ["r²SCAN single point with band energies, 3 runs (4 atoms, 9×9×9 k-mesh): from 9 s (bands at 45 k-points) to 27 s (bands at 320 k-points) on 4 vCPUs (Intel Xeon), summing to 47 s.", "BoltzTraP2, band interpolation and Boltzmann transport, 2 runs (4 atoms, 5 bands): 10 s (45 irreducible k-points) and 10 s (104 irreducible k-points) on 4 vCPUs (AMD EPYC).", "Together these used 4.5 vCPU-minutes."]}}